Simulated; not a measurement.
{"formula": "KMgCl3", "space_group": "Pnma", "property": "Bader charges", "method": {"name": "r²SCAN, with Bader's analysis of the density", "program": "our DFT code", "known_error": "In our tests on over 100 crystals, our DFT code's and VASP's mean charges of an element differed by 0.01 e in the median, and by about 0.3 e at most, in perchlorates, where our DFT code's match a calculation with all the electrons."}, "notes": ["A Bader charge is not an oxidation state: in a salt it's usually smaller, and in an alloy it also counts how the atoms share the space.", "Our own script averages the atoms' charges, and gives any maximum of the density on a bond between two like atoms of a non-metal or metalloid to those atoms.", "The remaining notes are on the crystal's structure and ground state.", "The gap of a halide in r²SCAN is typically 25 to 35% too narrow, by our tests."], "structure": {"cell": {"a": 7.016, "b": 9.9, "c": 6.936}, "sites": [["K", "4c", 0.0436, 0.25, 0.4894], ["Mg", "4a", 0, 0, 0], ["Cl", "4c", 0.4944, 0.25, 0.5588], ["Cl", "8d", 0.2114, 0.5299, 0.7109]], "relaxed_in": "r²SCAN", "starting_structure": "a calculated one from the Materials Project"}, "values": {"mean_charges_e": {"K": 0.88, "Mg": 1.75, "Cl": -0.88}, "mean_basin_volumes_Å3": {"K": 20.9, "Mg": 5.5, "Cl": 31.3}}, "ground_state": {"method": "r²SCAN", "program": "our DFT code", "energy_above_hull_meV_per_atom": 9, "magnetic_order": "none"}, "notes_on_the_results": {"notes": ["The remaining notes are on the crystal's structure and ground state.", "The crystal lies 9 meV per atom above another structure of this formula, one from Alexandria in space group Pnma too but with its atoms arranged differently."]}, "run_times": {"this_property": ["Our DFT code, r²SCAN single point with Bader charges (20 atoms, 90 k-points): 29 s on 4 vCPUs (AMD EPYC)."]}}